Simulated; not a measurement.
{"formula": "CrMoSiO6", "space_group": "P4_2nm", "property": "magnetic ground state among collinear orders", "method": {"name": "r²SCAN+U (U = 1 eV on Cr and 2.7 eV on Mo)", "program": "dft", "known_error": "On oxides and halides with a U in our tests, it told rightly whether a magnet has a net moment or is an antiferromagnet in 158 of 184, missed measured ordered moments by 0.3 μB on average, and gave an order to 10 of 11 that really have none. Its competing phases and elements may have used any of our builds. Put on one zero, their energies agreed within 0.13 meV per atom in nine of ten, but about one magnetic run in fifty ended in another state."}, "notes": ["The moments are spins alone, and a site's is that within a sphere whose radius is about 0.4 of its atom's shortest bond. That holds only a third to three quarters of a 4d or 5d ion's spin.", "The gap in r²SCAN+U may be too narrow, but a U on Mo or W can also open a gap in a crystal that is really a metal."], "caution": "Some of these results are doubtful; see the notes after them.", "values": {"magnetic_order": "antiferromagnetic", "kind_of_order_is_decided_in_this_method": true, "net_moment_μB_per_formula_unit": 0.0, "site_moments_μB": {"Cr": [2.37, -2.37], "Mo": [0.61, -0.61]}, "list_of_orders": [{"order": "the ground state's order (spins opposed in all of the Cr–Mo pairs at 2.95 Å, none at 3.45 Å and none of the Cr–Cr pairs at 4.42 Å)", "energy_meV_per_magnetic_atom": -30}, {"order": "spins opposed in all of the Cr–Mo pairs at 2.95 Å, half at 3.45 Å and all of the Cr–Cr pairs at 4.42 Å", "energy_meV_per_magnetic_atom": -19.6}, {"order": "spins opposed in all of the Cr–Mo pairs at 2.95 Å, half at 3.45 Å and half of the Cr–Cr pairs at 4.42 Å", "energy_meV_per_magnetic_atom": -19.0}, {"order": "Cr opposed to Mo (spins opposed in all of the Cr–Mo pairs at 2.95 Å, all at 3.45 Å and none of the Cr–Cr pairs at 4.42 Å)", "energy_meV_per_magnetic_atom": -5.3}, {"order": "parallel spins", "energy_meV_per_magnetic_atom": 0}]}, "structure": {"cell": {"a": 4.44, "c": 8.721}, "sites": [["Cr", "2a", 0, 0, 0], ["Mo", "2a", 0, 0, 0.3297], ["Si", "2a", 0, 0, 0.6632], ["O", "4c", 0.1881, 0.1881, 0.5087], ["O", "4c", 0.1908, 0.1908, 0.816], ["O", "4c", 0.2159, 0.2159, 0.1623]], "relaxed_in": "r²SCAN+U (U = 1 eV on Cr and 2.7 eV on Mo)", "starting_structure": "a calculated one from the Alexandria database"}, "ground_state": {"method": "r²SCAN+U", "program": "dft", "energy_above_hull_meV_per_atom": 70}, "notes_on_the_results": {"notes": ["By their coarse meshes of k-points, the list's energies can be several meV off.", "Spins are opposed in all of the Cr–Mo pairs at 2.88 Å and in none at 3.47 Å. The spins form (001) layers 1.5 to 2.9 Å apart, two up and two down.", "This is the lowest state found from 15 collinear starts. The list's distances and energies, per Cr or Mo atom, are from rougher runs with fewer k-points, on the structure relaxed from parallel spins. With the two compared states relaxed and with the full k-points, this state lies 43 meV per Cr or Mo atom below parallel spins. The list leaves out further states, from −14.8 up.", "The electrons with a U may settle in several states, and this is the lowest that a search found in this cell."]}}